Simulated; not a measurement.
{"material": "amorphous SiO₂/largely crystalline HfO₂ with an oxide layer of 75% Mo and 25% Ge", "family": "dipole layers between amorphous silica and largely crystalline hafnia", "design": {"dopant": "Ge", "codopant": "Mo", "share": 75}, "added_cations_1e14_per_cm2": {"Ge": 1.81, "Mo": 5.44}, "method": "Learned potentials made this structure. NEP89 quenched the two films, and PET-MAD relaxed them, and then, with every mass set to 25 u, melted the middle of the stack at 5000 K, held it at 3200 K for 4.5 ps, cooled it to 1400 K in 9 ps and then to 100 K, and relaxed it. r²SCAN at 500 eV (PAW, Γ point, dipole correction) then relaxed it for up to 12 steps, towards 0.12 eV/Å. Atoms tagged 0 stayed where the potentials put them, and those tagged 2 moved as one body. The undoped stacks' and crystalline oxides' values were calculated beforehand in the DFT code, with the same PAW files. A threshold shift is the vacuum step of a blank, which is the same stack with a layer of HfO₂, less this stack's.", "check_against_measurements": "This method missed its check: for six elements, differences between mean shifts were 0.32 V off, where 0.25 was allowed and predicting no change gives 0.44. That supports a large change's direction, and not its size. The other quantities are unchecked. No measured shift was compared for Ge. No measured shift was compared for Mo.", "limits": "There is no silicon channel, gate metal or fixed charge, and the layer was put at the interface by hand. The potentials have no explicit long-range electrostatics. PET-MAD's energies favour large dipoles more than r²SCAN's do, so it probably exaggerates differences between layers. The slab's free faces can set its gap. The melt's height is fixed by an assumed volume for each oxide, which the added thickness mostly repeats.", "note": "This is one small glass. Its step scatters from glass to glass by 0.6 to 1.2 V, depending on the layer, so only the mean of many is a prediction. A state's shares are as the DFT code divides it among the atoms, and another division would give other shares.", "zero_of_the_shifts": "The blank only adds HfO₂ to HfO₂, which should shift nothing, yet its vacuum step lies 0.26 ± 0.05 V from that of the stack with no layer, for an unknown cause. So the zero of these shifts is unsure by about that much, and those from the blank were mostly more negative than the measured ones. This layer's mean shift is negative from the blank and positive from the stack with no layer, so the calculation doesn't show which way it moves a threshold.", "threshold_shift_of_all_cells_V": {"mean": -0.179, "standard_error": 0.084, "cells": 123, "mean_from_the_stack_with_no_layer": 0.086}, "r2SCAN": {"vacuum_step_hafnia_less_silica_eV": -1.188, "slab_gap_eV": 1.97, "highest_filled_state_shares": {"Si": 0.0, "O": 0.95, "Hf": 0.05, "Ge": 0.0, "Mo": 0.0}, "lowest_empty_state_shares": {"Si": 0.02, "O": 0.38, "Hf": 0.0, "Ge": 0.0, "Mo": 0.6}, "threshold_shift_V": -1.214, "largest_force_left_eV_per_angstrom": 0.041, "dopants": {"Ge": {"effective_coordination_number": 3.96, "oxygen_bond_angstrom": 1.774, "share_of_its_oxygens_on_Si": 0.0, "share_of_its_oxygens_on_Hf": 0.33}, "Mo": {"effective_coordination_number": 4.07, "oxygen_bond_angstrom": 1.808, "share_of_its_oxygens_on_Si": 0.32, "share_of_its_oxygens_on_Hf": 0.32}}, "Si_O_Si_bridges": 44, "oxygens_on_one_Si": 8, "O_O_bonds": 0}, "structure_from_the_learned_potentials": {"cell_angstrom": [10.5, 10.5, 30.0], "elements": "Si O O O O O Si Si Si O O Si O O O O Si O Si O O Si Si O O O Si O O Si O O Si Si O Si O Si O O Si Si Si O O O O O Si O O O O O O O O O Si O O O Si O Si O Si O O O Si O Hf Hf Hf O O O O O O O O O O O O Hf Hf Hf O O Hf Hf Hf O Hf Hf O Hf Hf O O O O O Hf O O O Hf Hf O Hf O O O Hf O Hf O O O O O O O O Hf O O O O O O Hf Hf Hf O Hf O O O O O O O O O O Ge O O O Mo Ge O Mo O Mo O Mo O O O Mo Mo O O O O O O O", "tags": "111000101110100101011000000101000111100011001001010100101011011010010101222211222112211111121122212121211122111121112212211112222212212122211122111111111111111111111111111111", "positions_angstrom": [[7.816, 4.045, 13.475], [9.016, 5.208, 9.674], [7.657, 9.49, 9.564], [1.648, 9.165, 5.436], [3.771, 7.743, 5.059], [7.476, 1.032, 5.7], [2.554, 3.328, 13.315], [8.667, 5.42, 8.113], [7.749, 5.393, 10.678], [0.554, 0.149, 12.37], [7.09, 1.696, 9.68], [5.131, 8.196, 5.846], [0.33, 8.914, 16.561], [7.151, 5.95, 7.993], [3.136, 3.356, 7.002], [6.607, 4.383, 10.101], [9.757, 3.975, 6.09], [6.497, 3.156, 13.328], [4.71, 3.02, 6.974], [3.986, 2.69, 13.625], [1.601, 4.176, 9.321], [0.182, 9.459, 6.053], [2.316, 7.725, 5.755], [6.136, 0.165, 7.722], [9.752, 8.157, 5.715], [8.655, 4.036, 7.279], [6.038, 0.501, 6.162], [1.539, 8.748, 10.883], [9.465, 2.635, 5.285], [1.152, 3.945, 10.886], [4.958, 1.707, 6.036], [1.26, 6.576, 5.336], [10.224, 6.617, 5.9], [3.022, 8.157, 11.12], [5.079, 2.64, 11.173], [5.994, 2.897, 9.868], [7.44, 6.988, 10.667], [5.891, 5.716, 7.004], [1.317, 1.88, 8.303], [0.708, 3.971, 6.807], [6.596, 0.191, 9.255], [5.274, 2.279, 12.737], [0.189, 0.71, 8.462], [9.818, 6.382, 7.472], [5.321, 9.496, 18.962], [0.458, 9.828, 7.628], [9.933, 0.17, 5.337], [5.317, 10.389, 10.22], [9.016, 1.282, 6.053], [2.53, 3.72, 11.724], [6.062, 6.858, 5.83], [10.448, 0.213, 9.944], [9.345, 1.273, 7.674], [4.539, 5.926, 7.895], [3.644, 7.669, 9.724], [2.402, 7.455, 7.365], [6.752, 9.074, 11.995], [9.585, 5.311, 5.162], [0.216, 9.66, 11.136], [8.176, 3.4, 16.674], [4.741, 8.423, 7.416], [4.014, 9.088, 11.977], [7.835, 8.551, 10.896], [5.104, 2.772, 8.518], [5.389, 9.939, 11.783], [5.697, 9.625, 5.339], [1.774, 3.389, 7.873], [0.575, 5.385, 11.645], [5.662, 4.224, 6.404], [6.216, 1.316, 17.583], [3.788, 7.325, 8.172], [9.399, 8.716, 11.34], [4.374, 4.468, 24.501], [7.874, 9.72, 24.52], [6.124, 1.804, 23.405], [7.874, 0.688, 23.127], [2.597, 7.316, 21.289], [9.661, 9.83, 21.114], [6.126, 8.426, 24.889], [4.375, 3.215, 22.917], [7.878, 8.47, 22.934], [7.949, 10.122, 19.321], [2.778, 9.86, 20.768], [6.122, 5.615, 24.934], [6.121, 0.369, 24.941], [0.787, 10.181, 19.253], [6.207, 2.112, 21.268], [2.611, 6.044, 19.586], [4.445, 8.704, 20.823], [6.122, 6.052, 19.503], [6.083, 7.291, 21.183], [4.374, 0.688, 23.119], [9.519, 6.12, 19.526], [0.816, 3.448, 20.873], [4.374, 9.722, 24.516], [0.874, 0.689, 23.12], [0.874, 4.469, 24.507], [7.85, 3.527, 20.784], [4.377, 8.468, 22.933], [6.26, 0.811, 19.648], [7.873, 4.468, 24.505], [2.668, 2.359, 17.577], [2.624, 0.372, 24.937], [7.961, 2.124, 19.313], [6.132, 9.894, 21.195], [2.57, 4.58, 20.988], [2.626, 7.058, 23.414], [9.621, 3.176, 24.88], [9.606, 4.654, 20.995], [2.467, 2.058, 21.2], [4.387, 3.423, 20.777], [0.914, 8.708, 20.763], [9.627, 8.428, 24.89], [7.89, 8.729, 20.825], [0.773, 4.707, 19.137], [8.087, 4.946, 12.175], [7.875, 5.943, 23.121], [9.624, 1.806, 23.409], [1.271, 2.498, 13.721], [9.626, 7.059, 23.415], [2.626, 5.617, 24.934], [9.679, 2.061, 21.257], [9.747, 0.651, 14.514], [9.639, 7.319, 21.237], [3.11, 9.913, 17.995], [2.626, 3.176, 24.872], [0.87, 3.216, 22.923], [9.625, 0.371, 24.941], [2.624, 1.805, 23.403], [7.874, 3.216, 22.92], [0.784, 2.245, 19.154], [9.624, 5.616, 24.935], [0.876, 5.941, 23.121], [7.322, 1.23, 15.187], [0.875, 8.467, 22.933], [9.598, 0.756, 19.631], [0.874, 9.723, 24.516], [6.125, 7.059, 23.413], [6.123, 3.174, 24.874], [2.51, 0.89, 19.374], [6.107, 4.59, 21.037], [7.804, 4.9, 19.214], [4.376, 5.941, 23.116], [2.624, 8.429, 24.887], [9.473, 5.818, 17.116], [0.102, 2.807, 11.313], [10.475, 5.482, 14.572], [1.029, 7.581, 13.692], [0.265, 3.467, 16.35], [9.395, 0.774, 17.223], [2.081, 9.311, 16.698], [4.11, 7.379, 19.293], [5.437, 0.674, 12.818], [2.89, 6.77, 12.012], [1.534, 6.114, 13.051], [10.482, 0.069, 15.944], [5.821, 7.009, 17.527], [4.835, 8.494, 17.426], [4.393, 1.763, 19.542], [9.361, 4.805, 15.714], [0.872, 7.257, 19.315], [10.093, 1.686, 12.924], [5.617, 9.409, 16.257], [2.433, 5.092, 17.392], [2.466, 4.866, 14.048], [1.5, 3.646, 17.637], [7.72, 1.679, 16.741], [4.39, 4.844, 19.274], [9.15, 3.231, 13.921], [1.726, 0.362, 15.856], [7.778, 5.112, 14.759], [3.221, 8.001, 16.411], [7.91, 7.366, 19.341], [8.632, 1.363, 12.153]]}, "structure_after_r2SCAN": {"cell_angstrom": [10.5, 10.5, 30.0], "elements": "Si O O O O O Si Si Si O O Si O O O O Si O Si O O Si Si O O O Si O O Si O O Si Si O Si O Si O O Si Si Si O O O O O Si O O O O O O O O O Si O O O Si O Si O Si O O O Si O Hf Hf Hf O O O O O O O O O O O O Hf Hf Hf O O Hf Hf Hf O Hf Hf O Hf Hf O O O O O Hf O O O Hf Hf O Hf O O O Hf O Hf O O O O O O O O Hf O O O O O O Hf Hf Hf O Hf O O O O O O O O O O Ge O O O Mo Ge O Mo O Mo O Mo O O O Mo Mo O O O O O O O", "tags": "111000101110100101011000000101000111100011001001010100101011011010010101222211222112211111121122212121211122111121112212211112222212212122211122111111111111111111111111111111", "positions_angstrom": [[7.861, 3.984, 13.46], [9.018, 5.193, 9.669], [7.654, 9.472, 9.556], [1.648, 9.165, 5.436], [3.771, 7.743, 5.059], [7.476, 1.032, 5.7], [2.592, 3.334, 13.316], [8.667, 5.42, 8.113], [7.758, 5.376, 10.683], [0.633, 0.106, 12.353], [7.084, 1.677, 9.69], [5.131, 8.196, 5.846], [0.406, 8.82, 16.457], [7.151, 5.95, 7.993], [3.136, 3.356, 7.002], [6.614, 4.37, 10.102], [9.757, 3.975, 6.09], [6.565, 3.068, 13.303], [4.71, 3.02, 6.974], [4.033, 2.713, 13.621], [1.616, 4.175, 9.321], [0.182, 9.459, 6.053], [2.316, 7.725, 5.755], [6.136, 0.165, 7.722], [9.752, 8.157, 5.715], [8.655, 4.036, 7.279], [6.038, 0.501, 6.162], [1.539, 8.692, 10.86], [9.465, 2.635, 5.285], [1.167, 3.931, 10.883], [4.958, 1.707, 6.036], [1.26, 6.576, 5.336], [10.224, 6.617, 5.9], [3.014, 8.095, 11.133], [5.08, 2.629, 11.169], [5.997, 2.887, 9.866], [7.463, 6.974, 10.679], [5.891, 5.716, 7.004], [1.317, 1.88, 8.303], [0.708, 3.971, 6.807], [6.59, 0.174, 9.256], [5.296, 2.251, 12.726], [0.189, 0.71, 8.462], [9.818, 6.382, 7.472], [5.362, 9.342, 18.934], [0.458, 9.828, 7.628], [9.933, 0.17, 5.337], [5.309, 10.362, 10.214], [9.016, 1.282, 6.053], [2.545, 3.747, 11.729], [6.062, 6.858, 5.83], [10.472, 0.192, 9.94], [9.345, 1.273, 7.674], [4.539, 5.926, 7.895], [3.652, 7.634, 9.731], [2.402, 7.455, 7.365], [6.746, 9.059, 11.983], [9.585, 5.311, 5.162], [0.239, 9.63, 11.125], [8.213, 3.291, 16.627], [4.741, 8.423, 7.416], [4.009, 9.039, 11.977], [7.843, 8.543, 10.896], [5.104, 2.772, 8.518], [5.372, 9.903, 11.775], [5.697, 9.625, 5.339], [1.774, 3.389, 7.873], [0.555, 5.351, 11.62], [5.662, 4.224, 6.404], [6.233, 1.205, 17.544], [3.788, 7.325, 8.172], [9.403, 8.721, 11.348], [4.399, 4.307, 24.466], [7.899, 9.559, 24.484], [6.149, 1.642, 23.369], [7.899, 0.527, 23.092], [2.627, 7.162, 21.254], [9.688, 9.672, 21.07], [6.151, 8.265, 24.854], [4.4, 3.054, 22.881], [7.903, 8.309, 22.899], [7.975, 9.974, 19.289], [2.816, 9.71, 20.714], [6.147, 5.454, 24.899], [6.146, 0.208, 24.905], [0.826, 10.038, 19.223], [6.25, 1.959, 21.227], [2.642, 5.896, 19.55], [4.471, 8.547, 20.786], [6.161, 5.894, 19.457], [6.101, 7.135, 21.133], [4.399, 0.526, 23.084], [9.551, 5.972, 19.518], [0.84, 3.292, 20.845], [4.398, 9.561, 24.481], [0.899, 0.528, 23.085], [0.899, 4.308, 24.472], [7.884, 3.368, 20.75], [4.401, 8.306, 22.898], [6.283, 0.662, 19.612], [7.898, 4.307, 24.47], [2.734, 2.286, 17.578], [2.649, 0.211, 24.902], [7.999, 1.976, 19.25], [6.155, 9.747, 21.164], [2.597, 4.418, 20.949], [2.651, 6.897, 23.378], [9.646, 3.015, 24.845], [9.636, 4.498, 20.98], [2.479, 1.892, 21.158], [4.422, 3.279, 20.748], [0.951, 8.558, 20.732], [9.652, 8.267, 24.855], [7.908, 8.578, 20.79], [0.789, 4.555, 19.121], [8.105, 4.912, 12.173], [7.9, 5.782, 23.086], [9.648, 1.645, 23.373], [1.333, 2.45, 13.694], [9.65, 6.898, 23.38], [2.651, 5.456, 24.899], [9.706, 1.904, 21.215], [9.828, 0.611, 14.49], [9.665, 7.169, 21.208], [3.174, 9.782, 17.945], [2.65, 3.015, 24.837], [0.894, 3.055, 22.888], [9.65, 0.21, 24.906], [2.649, 1.644, 23.368], [7.898, 3.055, 22.884], [0.812, 2.106, 19.096], [9.649, 5.455, 24.9], [0.901, 5.78, 23.085], [7.415, 1.098, 15.186], [0.899, 8.306, 22.898], [9.63, 0.595, 19.598], [0.899, 9.562, 24.48], [6.15, 6.898, 23.378], [6.148, 3.013, 24.838], [2.542, 0.754, 19.34], [6.14, 4.435, 21.0], [7.842, 4.745, 19.191], [4.4, 5.78, 23.081], [2.649, 8.268, 24.852], [9.516, 5.692, 17.112], [0.139, 2.768, 11.295], [10.52, 5.402, 14.554], [0.949, 7.537, 13.616], [0.297, 3.342, 16.3], [9.436, 0.651, 17.204], [2.157, 9.224, 16.624], [4.099, 7.252, 19.232], [5.409, 0.643, 12.804], [2.872, 6.715, 12.02], [1.492, 6.056, 13.052], [10.544, -0.003, 15.922], [5.837, 6.849, 17.504], [4.887, 8.361, 17.383], [4.425, 1.612, 19.523], [9.42, 4.689, 15.709], [0.899, 7.115, 19.287], [10.149, 1.629, 12.904], [5.741, 9.247, 16.246], [2.437, 4.986, 17.392], [2.482, 4.847, 14.062], [1.519, 3.522, 17.62], [7.76, 1.567, 16.75], [4.422, 4.701, 19.25], [9.204, 3.168, 13.866], [1.782, 0.317, 15.865], [7.831, 5.012, 14.76], [3.303, 7.935, 16.289], [7.945, 7.217, 19.307], [8.704, 1.265, 12.116]]}, "run_times": ["melt and quench of 2 cells with the learned potential PET-MAD, 64 runs (174 atoms): 3,781 to 7,024 s each on 4 vCPUs (AMD EPYC, Intel Xeon).", "r²SCAN relaxation, 128 runs (174 atoms): 132 to 1,080 s each on 16 vCPUs (AMD EPYC, Intel Xeon).", "HSE06 single point, 3 runs (174 atoms): 662 to 1,084 s each on 16 vCPUs (AMD EPYC, Intel Xeon)."]}